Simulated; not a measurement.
{"formula": "Ni4TiS4", "space_group": "I-42m", "property": "magnetic ground state among collinear orders", "method": {"name": "r²SCAN", "program": "dft", "known_error": "On metals of V to Ni other than oxides and halides in our tests, it told rightly whether a magnet has a net moment or is an antiferromagnet in 82 of 96, made strong magnets' net moments 14% too large on average, and gave moments to 13 of 22 that have no magnetic order. Its competing phases and elements may have used any of our builds. Put on one zero, their energies agreed within 0.13 meV per atom in nine of ten, but about one magnetic run in fifty ended in another state."}, "notes": ["The moments are spins alone, and a site's is that within a sphere whose radius is about 0.4 of its atom's shortest bond.", "A label such as Ni1 counts that element's sites, in the structure's order.", "Plain r²SCAN's moments in the antiferromagnetic metals that we tested were about right where the measured ones are large, but 1 to 2 μB too high where those are about 2 μB or less. Plain r²SCAN also gives moments, small or large, to many metals that have no magnetic order."], "caution": "Some of these results are doubtful; see the notes after them.", "structure": {"cell": {"a": 5.21, "c": 10.286}, "sites": [["Ni", "4c", 0, 0.5, 0], ["Ni", "4e", 0, 0, 0.2549], ["Ti", "2a", 0, 0, 0], ["S", "8i", 0.2454, 0.2454, 0.372]], "relaxed_in": "r²SCAN", "starting_structure": "a calculated one from the Alexandria database"}, "values": {"magnetic_order": "antiferromagnetic", "kind_of_order_is_decided_in_this_method": false, "net_moment_μB_per_formula_unit": 0.0, "site_moments_μB": {"Ni1": [0.34, -0.34], "Ni2": [0.23, -0.23], "S": [0.03, -0.03]}, "list_of_orders": [{"order": "the ground state's order (spins opposed in all of the Ni2–Ni2 pairs at 3.69 Å)", "energy_meV_per_magnetic_atom": -0.8}, {"order": "parallel spins (0.2 μB on only half of the Ni)", "energy_meV_per_magnetic_atom": 0}, {"order": "spins opposed in half of the Ni2–Ni2 pairs at 3.69 Å (0.3 μB on only 1/4 of the Ni)", "energy_meV_per_magnetic_atom": 0.1}, {"order": "no moments", "energy_meV_per_magnetic_atom": 0.8}]}, "ground_state": {"method": "r²SCAN", "program": "dft", "energy_above_hull_meV_per_atom": 131}, "notes_on_the_results": {"notes": ["By their coarse meshes of k-points, the list's energies can be several meV off.", "The magnetic order is undecided, since the lowest states are too close to rank with confidence. One of them has a net moment of 0.7 μB per formula unit, and the values are for another. Spins are parallel out to 3.63 Å, and opposed in all of the Ni2–Ni2 pairs at 3.69 Å and in all of the Ni1–Ni2 pairs at 3.70 Å. DFT often gives a metal weak moments that the real one lacks, so this one's may not be real.", "This is the lowest state found from nine collinear starts. The list's distances and energies, per Ni, are from rougher runs with fewer k-points, on the structure relaxed from parallel spins. With the full k-points, and relaxed only where that promised a gain, this state lies 1.1 meV per Ni below parallel spins. Relaxing this order promised next to no gain, so its structure is the one to which the parallel start relaxed."]}}